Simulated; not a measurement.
{"formula": "SrIr4Ga2Ge4", "space_group": "I-42m", "property": "electric field gradients and quadrupole couplings", "method": {"name": "r²SCAN", "program": "dft", "known_error": "These runs use's own PAW data, which differ from the ground state's."}, "notes": ["The gradients are for atoms at rest. Vzz is the tensor's principal value of largest size. A coupling is the size of eQVzz/h, for the isotope's tabulated quadrupole moment Q (Stone, IAEA, INDC(NDS)-0833, 2021).", "Spin–orbit coupling is left out, which can move the gradients at and beside Ir. In our tests it moved some heavy elements' by next to nothing, and Bi's in Bi₂Se₃ by over half.", "The remaining notes are on the crystal's structure and ground state.", "In an intermetallic compound, boride, carbide or silicide of a transition metal, the gap in r²SCAN can be too wide as well as too narrow.", "With spin–orbit coupling a gap in r²SCAN is usually too narrow, so it needn't be nearer the real one than the gap without."], "structure": {"cell": {"a": 6.685, "c": 8.933}, "sites": [["Sr", "2a", 0, 0, 0], ["Ir", "8i", 0.1668, 0.1668, 0.4066], ["Ga", "4c", 0, 0.5, 0], ["Ge", "8i", 0.1823, 0.1823, 0.6947]], "relaxed_in": "r²SCAN", "starting_structure": "a calculated one, made by putting other elements into a structure from the Materials Project or the Crystallography Open Database and relaxing it with the learned potential PET-OMat"}, "values": {"sites": {"Sr": {"Vzz_1e21_V_per_m2": 7.51, "asymmetry": 0.0, "isotope": "87Sr", "quadrupole_coupling_size_MHz": 55.4, "highest_NQR_line_MHz": 9.23}, "Ir": {"Vzz_1e21_V_per_m2": -14.9, "asymmetry": 0.25, "Vzz_axis": "towards a neighbouring Ge", "isotope": "191Ir", "quadrupole_coupling_size_MHz": 294, "highest_NQR_line_MHz": 148}, "Ga": {"Vzz_1e21_V_per_m2": -11.8, "asymmetry": 0.69, "isotope": "69Ga", "quadrupole_coupling_size_MHz": 48.9, "highest_NQR_line_MHz": 26.3}, "Ge": {"Vzz_1e21_V_per_m2": -19.1, "asymmetry": 0.15, "isotope": "73Ge", "quadrupole_coupling_size_MHz": 90.7, "highest_NQR_line_MHz": 15.1}}}, "ground_state": {"method": "r²SCAN", "program": "dft", "energy_above_hull_meV_per_atom": 0, "magnetic_order": "none"}, "notes_on_the_results": {"notes": ["By Löwdin's projections in the DFT code, Ir's d orbitals hold 8.07 electrons, and dxy + dx²−y² − (dxz + dyz)/2 − dz² is +0.02, with z along the axis of Vzz. These counts move charge from anions to cations, so they compare only between sites with like neighbours, and to about 0.03 electron. A positive imbalance makes Vzz more positive, but uneven p orbitals, which aren't counted, often outweigh it.", "The gradient at Ir is less sure than the known error says."]}, "run_times": {"this_property": ["r²SCAN single point with electric field gradients (11 atoms, 192 k-points): 50 s on 4 vCPUs (Intel Xeon).", "r²SCAN single point (11 atoms, 192 k-points): 29 s on 4 vCPUs (AMD EPYC).", "Together these used 5.3 vCPU-minutes."]}}